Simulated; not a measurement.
{"formula": "Cs2NaLaF6", "space_group": "Fm-3m", "property": "band gap", "method": {"name": "HSE06, without phonons or spin–orbit coupling, but for the values that name the coupling", "program": "dft"}, "notes": ["HSE06's band edges were sought on its k-mesh, at points where the ground state's bands lie at or near their edges, and where its own levels pointed to a narrower gap. So a place that symmetry doesn't fix is usually taken from those bands, and is only rough.", "Coordinates of k are in the reciprocal axes of the conventional cell."], "values": {"band_gap_eV": 8.78, "gap_type": "indirect", "valence_top_at": "near k = (0.64, 0.64, 0)", "conduction_bottom_at": "Γ", "least_direct_gap_eV": 8.98, "least_direct_gap_at": "Γ", "band_gap_with_spin_orbit_eV": 8.72}, "structure": {"cell": {"a": 9.247}, "sites": [["Cs", "8c", 0.25, 0.25, 0.25], ["Na", "4a", 0, 0, 0], ["La", "4b", 0.5, 0.5, 0.5], ["F", "24e", 0.2492, 0, 0]], "relaxed_in": "r²SCAN", "starting_structure": "a calculated one from the Alexandria database"}, "ground_state": {"method": "r²SCAN", "program": "dft", "energy_above_hull_meV_per_atom": 21, "band_gap_eV": 7.63, "magnetic_order": "none"}, "notes_on_the_results": {"notes": ["The gap with spin–orbit coupling is HSE06's, less the 0.06 eV that the coupling takes from the gap in r²SCAN on this structure."], "on_the_method": {"known_error": "In our tests on 19 halides to which it gave over 6 eV, HSE06 was 2 eV narrower than the measured gap on average."}}, "run_times": {"this_property": ["HSE06 single point with band energies (10 atoms, 3×3×3 k-mesh, bands at 4 k-points): 10 s on 16 vCPUs (Intel Xeon).", "r²SCAN+SOC single point with band energies (10 atoms, 4×4×4 k-mesh, with a search for the band edges over many further k-points): 8 s on 16 vCPUs (Intel Xeon).", "Together these used 4.8 vCPU-minutes.", "Of these, the runs added for a study of the band edges with spin–orbit coupling (methods run: r²SCAN+SOC) used 2.1 vCPU-minutes.", "A calculation may also rest on runs that weren't added for it."]}}